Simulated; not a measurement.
{"formula": "Rb5SbO4Cl2", "space_group": "Amm2", "property": "refractive index and optical absorption", "method": {"name": "r²SCAN+rVV10 by independent particles, moved to HSE06's gap, without excitons, local fields, phonons or spin–orbit coupling", "program": "dft", "known_error": "In our tests on 54 crystals with direct gaps over 1.2 eV, it missed the refractive index measured below the gap by 3% on average, while Abbe numbers were about a quarter too high, and absorption near the edge was often only half the measured."}, "notes": ["If p, d or f levels of Sb form a band edge, spin–orbit coupling mixes them, which can brighten a weak or forbidden transition, though not one that parity forbids, and can shrink the spread between polarisations.", "The remaining notes are on the crystal's structure and ground state.", "The gap in r²SCAN+rVV10 is typically 20 to 30% too narrow, by our tests."], "structure": {"cell": {"a": 8.717, "b": 10.41, "c": 6.778}, "sites": [["Rb", "2a", 0, 0, 0], ["Rb", "8f", 0.2922, 0.1786, 0.3806], ["Sb", "2b", 0.5, 0, 0.887], ["O", "4c", 0.326, 0, 0.0539], ["O", "4e", 0.5, 0.1453, 0.7187], ["Cl", "4d", 0, 0.1955, 0.6488]], "relaxed_in": "r²SCAN+rVV10", "starting_structure": "a calculated one from the Alexandria database"}, "values": {"refractive_index_at_long_wavelengths": 1.62, "electronic_permittivity": 2.62, "refractive_index_at_589_nm": 1.64, "birefringence_at_long_wavelengths": 0.006, "birefringence_at_589_nm": 0.007, "abbe_number": 40, "onset_of_direct_absorption_at_1_per_μm_eV": 4.96, "onset_above_band_gap_eV": 0.38, "onset_of_direct_absorption_at_10_per_μm_eV": 5.39, "direct_absorption_at_589_nm_per_μm": 0, "efficiency_of_an_ideal_solar_cell_0.5_μm_thick_by_direct_absorption_percent": 0.0}, "ground_state": {"method": "r²SCAN+rVV10", "program": "dft", "energy_above_hull_meV_per_atom": 48, "magnetic_order": "none"}, "notes_on_the_results": {"notes": ["Every transition is moved up by 1.08 eV, which makes the least direct gap 4.61 eV, as in HSE06. The band gap in HSE06 is 4.58 eV, and without phonons nothing is absorbed between the two.", "The transition across r²SCAN+rVV10's least direct gap, at Γ, is weak: its Kane energy 2|p|²/m is 0.15 eV, as a mean over polarisations (0.46 along a, 0.00 along b and 0.00 along c). The first transition at that point whose mean Kane energy is 1 eV or more lies 0.43 eV higher.", "Direct absorption that is under 1 per μm, but can still matter in a thick piece, begins at the least direct gap of 4.61 eV.", "Some polarisation reaches 1 per μm at 4.80 eV, and at 5.04 eV all of them do, a spread of 0.24 eV. By axis, it is first reached at 4.87 eV along a, 5.04 eV along b and 4.80 eV along c.", "Up to 12 eV, the mean ε₂, smoothed by 0.1 eV, has peaks of 1.7 at 6.2 eV, 2.1 at 8.5 eV and 2.8 at 10.7 eV.", "The onsets share the error of HSE06's gap. In our tests on crystals other than halides to which it gave 4 to 6 eV, HSE06 missed 14 measured band gaps by 0.4 eV on average, nearly always too narrow, and 28 edges of absorption by as much, either way."]}, "run_times": {"this_property": ["HSE06 single point with band energies (12 atoms, 3×3×3 k-mesh, bands at 5 k-points): 8 s on 16 vCPUs (AMD EPYC).", "r²SCAN+rVV10 single point with independent-particle optics (12 atoms, 60 k-points, 30-point k-mesh for the optics, 105 bands, k·p interpolation between the k-points): 73 s on 4 vCPUs (Intel Xeon).", "r²SCAN+rVV10 single point with independent-particle optics (12 atoms, 60 k-points, 1 k-point for the optics, 29 empty bands): 50 s on 4 vCPUs (Intel Xeon).", "Together these used 10 vCPU-minutes."]}}